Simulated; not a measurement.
{"formula": "RbTl2TaBr8", "space_group": "P2/m", "property": "effective masses", "method": {"name": "r²SCAN+rVV10 without spin–orbit coupling or phonons, as the bare bands' conductivity masses, averaged over each edge's carriers at 300 K", "program": "The DFT code and BoltzTraP2 26.3.1", "known_error": "In our tests against HSE06 with spin–orbit coupling, r²SCAN's mean masses were 8% off for the electrons of 12 semiconductors and 13% off for the holes of nine, which were mostly too light."}, "notes": ["A carrier's mass is the harmonic mean over directions.", "The distance to the next band is the least at one k-point, among the states within 0.1 eV of the edge.", "Spin–orbit coupling on its heavy atoms can change the masses markedly.", "Coordinates of k are in the reciprocal axes of the conventional cell.", "The remaining notes are on the crystal's structure and ground state.", "The gap of a halide in r²SCAN+rVV10 is typically 25 to 35% too narrow, by our tests."], "caution": "Some of these results are doubtful; see the notes after them.", "values": {"electron_mass_mₑ": 2.2, "electron_masses_by_direction_mₑ": {"at 11° from c": 1.4, "at 11° from the normal to the bc plane": 2.0, "along b": 7.0}, "electron_density_of_states_mass_mₑ": 3.0, "effective_density_of_conduction_states_at_300_K_per_cm3": 1.3e+20, "conduction_bottom_at": "zone-boundary point k = (0.5, 0.5, 0)", "distance_to_the_next_conduction_band_eV": 0.07, "hole_mass_mₑ": 1.1, "hole_masses_by_direction_mₑ": {"at 2° from c": 0.65, "along b": 0.99, "at 2° from the normal to the bc plane": 9.1}, "hole_density_of_states_mass_mₑ": 2.7, "effective_density_of_valence_states_at_300_K_per_cm3": 1.1e+20, "valence_top_at": "zone-boundary point k = (0, 0.5, 0.5)", "distance_to_the_next_valence_band_eV": 0.42}, "structure": {"cell": {"a": 6.195, "b": 9.787, "c": 7.654, "beta": 114.67}, "sites": [["Rb", "1a", 0, 0, 0], ["Tl", "2k", 0, 0.2293, 0.5], ["Ta", "1b", 0, 0.5, 0], ["Br", "2m", 0.3303, 0, 0.723], ["Br", "2n", 0.2244, 0.5, 0.7952], ["Br", "4o", 0.2715, 0.3162, 0.2135]], "relaxed_in": "r²SCAN+rVV10", "starting_structure": "a calculated one from the Alexandria database"}, "ground_state": {"method": "r²SCAN+rVV10", "program": "dft", "energy_above_hull_meV_per_atom": 75, "magnetic_order": "none"}, "notes_on_the_results": {"notes": ["With spin–orbit coupling the valence top is at Γ, so the holes' masses may differ from these.", "The remaining notes are on the crystal's structure and ground state.", "The crystal's strongest bonds, judged by their lengths, formed layers before its relaxation, and now form a three-dimensional network."]}, "run_times": {"this_property": ["r²SCAN+rVV10 single point with band energies, 5 runs (12 atoms, 24 k-points): from 9 s (bands at 50 k-points) to 28 s (bands at 320 k-points) on 16 vCPUs (Intel Xeon), summing to 89 s.", "BoltzTraP2, band interpolation and Boltzmann transport (12 atoms, 5 bands, 549 irreducible k-points): 6 s on 4 vCPUs (AMD EPYC).", "Together these used 24 vCPU-minutes."]}}